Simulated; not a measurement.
{"formula": "ZnIn2GeN4", "space_group": "I-42m", "property": "lattice thermal conductivity", "of": {"temperature_K": 600}, "method": {"name": "the phonons' Boltzmann equation with three-phonon, four-phonon and isotope scattering, and wave-like tunnelling between branches, on forces from r²SCAN", "program": "The DFT code, phono3py 4.13 and FourPhonon 1.3, with our own scripts for the force constants", "known_error": "In our test of r²SCAN near 300 K on 44 crystals that are bonded in three dimensions, it lay typically 13% above single crystals' measured values and 50% above polycrystals', and one in ten was off by a factor of 2."}, "notes": ["The crystal is taken as perfectly ordered, and any mixing of its elements on one kind of site, as in a solid solution, would usually lower the conductivity, and greatly if their masses differ widely.", "The conductivity is a mean over directions, for the perfect lattice as it is at 0 K, whether or not that survives to this temperature.", "The force constants were fitted to the forces in 140 randomly displaced supercells, with Born charges found by perturbation theory with r²SCAN.", "The strongest bonds set the cubic forces' share, which says little of a loosely held atom.", "The carriers' medians are weighted by the heat that each mode carries, and that of the free path needn't be the product of the other two. These medians follow whichever modes still carry the heat, so more scattering can raise them.", "Branches are counted from the lowest at each wavevector.", "The phonons' mesh has 1,210 wavevectors, and a listed mode's share of the heat is that of all its equivalent wavevectors together. The modes nearest Γ also stand for the longer waves that the mesh misses, so their shares, and those of the lowest frequencies, depend on the mesh.", "Tunnelling between branches is in the conductivity, and is left out of the shares of the heat and of the medians.", "The grains' walls are taken to scatter every phonon. The values by axis within one grain have the bulk crystal's tunnelling.", "Wavevectors q are in the reciprocal axes of the conventional cell."], "structure": {"cell": {"a": 4.774, "c": 9.396}, "sites": [["Zn", "2a", 0, 0, 0], ["In", "4d", 0, 0.5, 0.25], ["Ge", "2b", 0, 0, 0.5], ["N", "8i", 0.2318, 0.2318, 0.3896]], "relaxed_in": "r²SCAN", "starting_structure": "a calculated one from the Alexandria database"}, "values": {"conductivity_W_per_m_K": 17, "conductivity_by_axis_W_per_m_K": {"a": 17, "b": 17, "c": 17}, "isotopically_pure_conductivity_W_per_m_K": 17, "conductivity_in_100_nm_grains_W_per_m_K": 8.9, "conductivity_by_axis_within_one_100_nm_grain_W_per_m_K": {"a": 9.4, "b": 9.4, "c": 7.9}, "frequency_below_which_heat_is_carried_in_100_nm_grains_cm-1": {"50%": 88, "90%": 163}, "percent_of_heat_by_the_lowest_three_branches_in_100_nm_grains": 74, "lattice_thermal_diffusivity_mm2_per_s": 6.0, "isochoric_heat_capacity_MJ_per_m3_K": 2.85, "heat_carriers": {"median_free_path_nm": 87, "median_speed_km_per_s": 3.2, "median_lifetime_ps": 23, "percent_of_heat_capacity_that_carries_half_the_heat": 1.0}, "frequency_below_which_heat_is_carried_cm-1": {"50%": 70, "90%": 136}, "percent_of_heat_by_frequency_cm-1": {"0 to 40": 19, "40 to 60": 18, "60 to 80": 22, "80 to 100": 18, "100 to 120": 9, "120 to 140": 6, "140 to 160": 3, "160 to 180": 2, "over 180": 4}, "percent_of_heat_by_branch": {"1": 30, "2": 27, "3": 28, "4": 3, "5": 2, "6": 1, "7 to 24": 8}, "modes_that_carry_the_most_heat": [{"branch": 3, "at": "q = (1/11, 0, 1/5)", "equivalent_wavevectors": 8, "frequency_cm-1": 60, "speed_km_per_s": 6.1, "lifetime_ps": 52, "percent_of_heat": 4.8}, {"branch": 3, "at": "q = (1/11, 0, 0)", "equivalent_wavevectors": 4, "frequency_cm-1": 36, "speed_km_per_s": 5.7, "lifetime_ps": 89, "percent_of_heat": 3.8}, {"branch": 3, "at": "q = (0, 0, 1/5)", "equivalent_wavevectors": 2, "frequency_cm-1": 42, "speed_km_per_s": 5.8, "lifetime_ps": 130, "percent_of_heat": 3.2}, {"branch": 2, "at": "q = (1/11, 0, 0)", "equivalent_wavevectors": 4, "frequency_cm-1": 24, "speed_km_per_s": 3.8, "lifetime_ps": 160, "percent_of_heat": 3.1}, {"branch": 1, "at": "q = (1/11, 0, 0)", "equivalent_wavevectors": 4, "frequency_cm-1": 23, "speed_km_per_s": 3.6, "lifetime_ps": 110, "percent_of_heat": 1.9}, {"branch": 2, "at": "q = (1/11, 0, 1/5)", "equivalent_wavevectors": 8, "frequency_cm-1": 38, "speed_km_per_s": 3.9, "lifetime_ps": 47, "percent_of_heat": 1.7}, {"branch": 3, "at": "q = (1/11, 1/11, 1/5)", "equivalent_wavevectors": 8, "frequency_cm-1": 78, "speed_km_per_s": 6.4, "lifetime_ps": 19, "percent_of_heat": 1.7}, {"branch": 3, "at": "q = (1/11, 1/11, 0)", "equivalent_wavevectors": 4, "frequency_cm-1": 56, "speed_km_per_s": 6.1, "lifetime_ps": 38, "percent_of_heat": 1.6}], "heat_capacity_weighted_anharmonic_linewidth_percent_of_frequency": 1.7, "cubic_forces_at_classical_thermal_displacements_percent_of_harmonic": 22, "four_phonon_percent_of_heat_carrying_phonons_scattering": 9, "tunnelling_percent_of_conductivity": 1}, "ground_state": {"method": "r²SCAN", "program": "dft", "energy_above_hull_meV_per_atom": 47, "magnetic_order": "none"}, "notes_on_the_results": {"notes": ["The conductivity would be 10% higher without four-phonon scattering, and 1% lower in the relaxation-time approximation.", "Our own correction for the longest sound waves, which phono3py's mesh samples poorly, gives 12% of the conductivity.", "By the fitted force constants, the lowest optical mode at Γ is 141 cm⁻¹, moving the atoms mostly along c, with 96% of its kinetic energy on In; and the lowest mode of the waves that double the cell, at q = (1/2, 1/2, 0), is 87 cm⁻¹, moving the atoms mostly perpendicular to c, with 93% of its kinetic energy on In.", "A separate calculation of its harmonic spectrum, by frozen waves, found no imaginary mode at its own wavevectors.", "The remaining notes are on the crystal's structure and ground state.", "At its size, the gap in r²SCAN is typically 20 to 40% too narrow, by our tests, and can be under half the real one."]}, "run_times": {"this_property": ["Drawing of randomly displaced supercells: 1 s on 4 vCPUs (Intel Xeon).", "r²SCAN single point, 134 runs: from 11 s (24 atoms, 18 k-points) to 41 s (32 atoms, 18 k-points) on 4 vCPUs (AMD EPYC), summing to 51 min.", "r²SCAN single point, 10 runs: from 9 s (40 atoms, 16 k-points) to 22 s (40 atoms, 36 k-points) on 16 vCPUs (AMD EPYC), summing to 2.0 min.", "r²SCAN DFPT permittivity and Born charges with their ground state (8 atoms, 400 k-points, further k-points of its own for the field's response): 27 s on 16 vCPUs (AMD EPYC).", "phono3py and FourPhonon, phonon Boltzmann transport with three-phonon scattering and randomly sampled four-phonon processes, after a fit of force constants to given forces (8 atoms, 1,210 three-phonon q-points): 3.0 min on 16 vCPUs (AMD EPYC).", "Together these used 4.9 vCPU-hours."]}}